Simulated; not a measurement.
{"material": "amorphous Mg₄₅Fe₃₆Zr₁₉", "nominal_atomic_percent": {"Fe": 36.0, "Mg": 45.0, "Zr": 19.0}, "how_its_cells_were_made": "The learned potential PET-OMat-S 1.0 cooled 6 melts of about 100 atoms (starting temperature 1700 to 1800 K) at 18 to 20 K/ps, with its pressure corrected to DFT's, to 45% of their starting temperature, and then to 300 K in a few ps. VASP, in r²SCAN at one k-point, with collinear spin from a ferromagnetic start, then relaxed each glass's atoms and volume at 0 K. So fast a quench leaves more disorder than a real glass has, and the composition may really crystallise or unmix.", "caution": "Some of these results are doubtful; see the notes after them.", "cell": "Number 4 of 4. One cell's values scatter about the glass's.", "atoms_in_the_cell": {"Fe": 36, "Mg": 45, "Zr": 19}, "structure": {"method": "A learned potential's quench, relaxed in r²SCAN by VASP.", "cubic_cell_side_angstrom": 12.303, "positions_angstrom": {"Fe": [[2.12, 11.12, 1.03], [9.32, 9.01, 0.4], [10.17, 5.15, 11.96], [11.96, 7.99, 9.84], [1.15, 5.83, 6.86], [5.87, 0.56, 4.23], [7.28, 4.45, 5.89], [9.57, 5.18, 9.34], [10.75, 1.75, 8.11], [2.41, 2.21, 12.22], [4.28, 4.43, 3.42], [10.91, 5.33, 2.07], [4.9, 4.41, 5.8], [10.51, 9.71, 10.73], [0.26, 2.89, 6.69], [4.14, 2.25, 4.69], [1.15, 0.9, 1.68], [6.23, 3.13, 4.04], [12.09, 4.43, 8.39], [0.76, 11.06, 3.02], [1.31, 0.15, 11.37], [9.45, 9.03, 8.56], [11.81, 1.43, 12.29], [10.16, 9.82, 2.49], [1.68, 8.41, 8.35], [2.36, 2.92, 2.51], [3.24, 1.53, 9.55], [9.1, 6.05, 5.65], [1.46, 8.88, 1.12], [2.24, 1.52, 7.17], [8.45, 6.64, 7.8], [12.27, 8.8, 2.93], [2.16, 4.38, 10.55], [11.86, 5.63, 10.46], [1.38, 6.24, 9.14], [0.07, 0.39, 7.22]], "Mg": [[6.92, 1.37, 11.85], [1.38, 6.23, 2.64], [11.9, 10.02, 8.0], [9.56, 11.74, 7.29], [11.96, 2.95, 2.98], [10.56, 1.54, 5.34], [4.23, 9.43, 9.99], [3.37, 12.15, 3.19], [2.14, 3.98, 4.98], [0.67, 8.04, 5.44], [2.21, 6.88, 11.6], [4.0, 6.61, 8.62], [3.37, 6.65, 5.28], [8.3, 11.34, 4.21], [6.78, 10.99, 6.91], [6.01, 11.41, 1.73], [8.11, 10.92, 10.0], [5.43, 12.24, 9.19], [8.66, 8.78, 5.98], [1.22, 1.16, 4.62], [3.98, 9.27, 7.02], [2.71, 9.16, 3.45], [4.19, 12.19, 6.18], [4.76, 1.95, 1.83], [4.02, 9.3, 0.61], [6.75, 9.12, 11.96], [4.72, 7.0, 2.21], [7.7, 4.29, 11.18], [9.6, 2.98, 1.05], [3.47, 4.63, 0.78], [8.96, 11.74, 0.5], [5.45, 9.9, 4.44], [6.41, 4.2, 1.47], [1.66, 10.81, 5.8], [6.16, 7.03, 6.29], [5.55, 6.39, 11.3], [11.14, 10.48, 4.94], [7.79, 1.43, 2.65], [5.06, 2.29, 7.53], [9.05, 3.96, 3.84], [6.69, 8.39, 8.8], [6.93, 5.99, 3.79], [7.51, 8.87, 2.6], [7.93, 1.73, 8.97], [10.76, 0.34, 2.67]], "Zr": [[0.42, 4.06, 0.3], [7.49, 1.74, 5.91], [11.11, 12.16, 10.06], [6.73, 4.75, 8.37], [10.14, 7.42, 3.61], [11.78, 10.76, 0.65], [9.64, 3.92, 7.12], [11.08, 6.94, 7.66], [2.71, 3.99, 7.93], [8.53, 6.42, 1.12], [4.65, 3.24, 10.59], [3.87, 12.29, 11.73], [0.79, 2.21, 9.65], [1.31, 9.7, 10.86], [10.33, 2.97, 10.44], [2.21, 11.65, 8.78], [11.67, 5.15, 5.02], [9.1, 7.38, 10.52], [11.54, 7.49, 0.46]]}}, "density": {"method": "The volume that VASP's r²SCAN gave after the learned potential's quench.", "known_error": "Against 31 measured amorphous metals it was 3% high on average, and its root-mean-square error in a change was 9%.", "g_per_cm3": 4.31}, "notes_on_the_results": {"caution": ["Some or all of this alloy's cells have partly unmixed, into domains about as wide as a cell. So the values can depend on the cell's size, and needn't be a uniform glass's."]}}